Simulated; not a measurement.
{"formula": "Zr2Sn", "space_group": "Pnma", "property": "relaxed structure and formation energy", "method": {"name": "r²SCAN", "program": "dft", "known_error": "On alloys and other crystals with few anions or none in our tests, it missed measured formation enthalpies by 0.05 eV per atom and volumes by 1.5% on average. Its competing phases and elements may have used any of our builds. Put on one zero, their energies agreed within 0.13 meV per atom in nine of ten, but about one magnetic run in fifty ended in another state."}, "notes": ["A learned potential took the relaxation's first steps, and DFT finished it. No distortion of lower symmetry was looked for, except any that an order of spins or orbitals brings, so the crystal may be unstable against one.", "The values with spin–orbit coupling rest on a further run, with no atom moved. All the others leave it out.", "The hull is built from a list of measured and predicted phases of these elements, in the same method. Most of those were relaxed by a learned potential and then loosely by DFT, which in a few left the potential's cell as it was.", "In our tests the cohesive energies of 22 transition metals missed by 0.4 eV per atom on average, and a compound carries its elements' errors in proportion.", "The states at the Fermi level are averaged over about 0.1 eV.", "A label such as Zr1 counts that element's sites, in the structure's order.", "The formation energy is relative to ω-Zr (lower in r²SCAN than its usual form) and grey Sn.", "r²SCAN puts grey tin, the reference for Sn, about 0.1 eV per atom too far below white tin, the metal (against the real difference in Mehl et al., arXiv:2010.07168). So a metal's formation energy can be about 0.1 eV too high for each Sn atom, as our fit to measured intermetallics also finds, with a wide scatter. That changes its energy above the hull only where elemental Sn is a competing phase."], "caution": "Some of these results are doubtful; see the notes after them.", "structure": {"cell": {"a": 5.998, "b": 4.844, "c": 9.225}, "sites": [["Zr", "4c", 0.1105, 0.25, 0.1963], ["Zr", "4c", 0.1506, 0.25, 0.5363], ["Sn", "4c", 0.1733, 0.25, 0.8662]], "relaxed_in": "r²SCAN", "before_relaxation": {"source": "a calculated one from the Alexandria database", "space_group": "Pnma", "cell": {"a": 5.996, "b": 4.868, "c": 9.235}, "sites": [["Zr", "4c", 0.1116, 0.25, 0.196], ["Zr", "4c", 0.1515, 0.25, 0.5351], ["Sn", "4c", 0.1732, 0.25, 0.8651]]}}, "values": {"formation_energy_eV_per_atom": -0.528, "energy_above_hull_meV_per_atom": 35, "cohesive_energy_eV_per_atom": 5.41, "band_gap_eV": 0.0, "states_at_fermi_level_per_eV_per_atom": 0.78, "unenhanced_sommerfeld_coefficient_mJ_per_K2_per_mol_of_atoms": 1.83, "density_g_per_cm3": 7.46, "volume_Å3_per_atom": 22.34, "magnetic_order": "none", "formation_energy_with_spin_orbit_eV_per_atom": -0.529, "band_gap_with_spin_orbit_eV": 0.0, "states_at_fermi_level_with_spin_orbit_per_eV_per_atom": 0.78, "dimensions_of_bonding": 3, "is_polar": false, "nearest_neighbours_Å": {"Zr–Sn": 3.0}, "neighbours": {"Zr1": "5 Sn (2 at 3.02, 1 at 3.07 and 2 at 3.16 Å) and 9 Zr at 3.15 to 3.89 Å", "Zr2": "5 Sn at 3.00 to 3.26 Å and 9 Zr at 3.09 to 3.89 Å", "Sn": "10 Zr at 3.00 to 3.26 Å"}, "shortest_distances_of_other_pairs_Å": {"Sn–Sn": 3.69}, "lowest_mixture_of_other_formulas": [{"formula": "Zr5Sn3", "space_group": "P6_3/mcm", "share_of_atoms": 0.889, "formation_energy_eV_per_atom": -0.633, "structure_is_from": "the Materials Project"}, {"formula": "Zr", "share_of_atoms": 0.111}], "energy_above_that_mixture_meV_per_atom": 35}, "notes_on_the_results": {"notes": ["Another structure of this formula, one built by analogy with a form of Ti₂Sn, in space group P6_3/mmc, lies 5 meV per atom below the crystal, which counts as a tie, and has nearly the same volume.", "The relaxed crystal is itself among the listed phases, one from Alexandria.", "No lower state came from starting with parallel or opposed spins."]}, "run_times": {"relaxation_and_ground_state": ["The learned potential PET-MAD, first guess at the structure, which DFT may not use (12 atoms): 12 s on 4 vCPUs (AMD EPYC).", "r²SCAN single point, 8 runs (12 atoms): from 11 s (120 k-points, light settings) to 66 s (120 k-points, spin-polarised, light settings) on 4 vCPUs (Intel Xeon), summing to 4.7 min.", "r²SCAN single point, 4 runs: from 7 s (12 atoms, 120 k-points, spin-polarised, light settings) to 57 s (24 atoms, 64 k-points, spin-polarised, light settings) on 16 vCPUs, summing to 2.1 min.", "r²SCAN relaxation (12 atoms, 144 k-points, 7 steps): 17 s on 16 vCPUs (Intel Xeon).", "r²SCAN single point with band energies (12 atoms, 180 k-points, bands at 180 k-points): 9 s on 16 vCPUs (AMD EPYC).", "r²SCAN single point with density of states (12 atoms, 90 k-points, 720-point k-mesh for the density of states): 12 s on 16 vCPUs (Intel Xeon).", "r²SCAN+SOC single point with density of states (12 atoms, 90 k-points, 720-point k-mesh for the density of states): 59 s on 16 vCPUs (Intel Xeon).", "Together these used 80 vCPU-minutes."]}}